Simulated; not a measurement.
{"formula": "Y8CuAg2", "space_group": "C2/m", "property": "electric field gradients and quadrupole couplings", "method": {"name": "r²SCAN", "program": "dft", "known_error": "In our tests on 74 crystals, none a known magnet or with a U, 83 quadrupole couplings lay typically 10% from the measured ones, but small ones can be far off, and in four salts with nearly degenerate d orbitals Fe's Mössbauer splittings were mostly 1.6 to 3 times too large."}, "notes": ["The gradients are for atoms at rest. Vzz is the tensor's principal value of largest size. A coupling is the size of eQVzz/h, for the isotope's tabulated quadrupole moment Q (Stone, IAEA, INDC(NDS)-0833, 2021). A site's number counts its element's sites in the structure's order.", "The gradients are those of the magnetic state, whose order, uneven filling of the orbitals or slight distortion can give a site a gradient or an asymmetry that the structure's symmetry forbids. Where it makes a site's atoms differ, the largest is given. An NQR line leaves out the hyperfine field of that order, which would split it."], "caution": "Some of these results are doubtful; see the notes after them.", "structure": {"cell": {"a": 17.71, "b": 5.217, "c": 6.832, "beta": 106.61}, "sites": [["Y", "4i", 0.09, 0, 0.4439], ["Y", "4i", 0.163, 0, 0.9739], ["Y", "4i", 0.2999, 0, 0.6834], ["Y", "4i", 0.4703, 0, 0.2128], ["Cu", "2a", 0, 0, 0], ["Ag", "4i", 0.315, 0, 0.2754]], "relaxed_in": "r²SCAN", "starting_structure": "a calculated one from the Alexandria database"}, "values": {"sites": {"Y1": {"Vzz_1e21_V_per_m2": -2.66, "asymmetry": 0.2}, "Y2": {"Vzz_1e21_V_per_m2": -3.32, "asymmetry": 0.14}, "Y3": {"Vzz_1e21_V_per_m2": 2.31, "asymmetry": 0.48}, "Y4": {"Vzz_1e21_V_per_m2": -1.88, "asymmetry": 0.54}, "Cu": {"Vzz_1e21_V_per_m2": 1.18, "asymmetry": 0.07, "Vzz_axis": "at 37° to its shortest bond (to Y)", "isotope": "63Cu", "quadrupole_coupling_size_MHz": 6.28, "highest_NQR_line_MHz": 3.14}, "Ag": {"Vzz_1e21_V_per_m2": -9.9, "asymmetry": 0.6}}}, "ground_state": {"method": "r²SCAN", "program": "dft", "energy_above_hull_meV_per_atom": 44, "magnetic_order": "ferromagnetic"}, "notes_on_the_results": {"notes": ["By Löwdin's projections, Cu's d orbitals hold 9.70 electrons, and dxy + dx²−y² − (dxz + dyz)/2 − dz² is 0.00, with z along the axis of Vzz. These counts move charge from anions to cations, so they compare only between sites with like neighbours, and to about 0.03 electron. A positive imbalance makes Vzz more positive, but uneven p orbitals, which aren't counted, often outweigh it.", "At Y1, Y2, Y3, Y4 and Ag, a coarser mesh of k-points may change the gradient by up to a quarter, or by 0.04 × 10²¹ V/m² where it is small.", "The remaining notes are on the crystal's structure and ground state.", "DFT often gives a metal weak moments that the real one lacks, so this one's may not be real."]}, "run_times": {"this_property": ["r²SCAN single point with electric field gradients, 2 runs (11 atoms, spin-polarised): 75 s (320 k-points) and 2.3 min (648 k-points) on 16 vCPUs (AMD EPYC).", "r²SCAN single point (11 atoms, 320 k-points, spin-polarised): 59 s on 16 vCPUs (AMD EPYC).", "Together these used 73 vCPU-minutes."]}}